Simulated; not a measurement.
{"formula": "GeS", "space_group": "P2_1/m", "property": "infrared spectrum", "method": {"name": "r²SCAN+rVV10, from the harmonic vibrations at Γ and the Born charges, with the response to a field in r²SCAN", "program": "dft", "known_error": "In our tests of r²SCAN on 200 measured infrared and Raman lines of 41 crystals, half of the frequencies were within 1.6% and nine in ten within 7%, soft ones worst, but no intensity was compared with a measurement."}, "notes": ["Only a few kinds of bond are examined in naming a mode's motion, so it may also stretch others.", "The lines are at their harmonic, transverse frequencies. Stability away from Γ wasn't calculated. Intensities are areas, averaged over directions and for a mole of the formula as it's written. A relative one has the largest as 100, and is null where symmetry forbids the line. Brackets give the direction of the field that is absorbed. Only the main shares of the kinetic energy are given."], "caution": "Some of these results are doubtful; see the notes after them.", "structure": {"cell": {"a": 4.495, "b": 3.636, "c": 5.639, "beta": 110.66}, "sites": [["Ge", "2e", 0.2421, 0.25, 0.389], ["S", "2e", 0.1326, 0.25, 0.7771]], "relaxed_in": "r²SCAN+rVV10", "starting_structure": "a calculated one from the Alexandria database"}, "values": {"infrared_active_lines": 3, "strongest_line_cm-1": null}, "ground_state": {"method": "r²SCAN+rVV10", "program": "dft", "energy_above_hull_meV_per_atom": 50, "magnetic_order": "none"}, "notes_on_the_results": {"notes": ["In r²SCAN+rVV10 the gap is only 0.21 eV, under the 0.3 eV that we ask of an infrared spectrum. So the spectrum's numbers are only as calculated, and none but the number of lines counts as a value.", "By symmetry, the optical modes are 4Ag + 2Bg, seen in Raman spectra alone; and Au + 2Bu, seen in infrared spectra alone.", "The Born charges, as means over directions and each element's atoms, are 2.83 for Ge and −2.83 for S. A line's dipole needn't follow from the mean Born charges, since their principal values run from 1.45 to 3.91 for Ge and from −3.91 to −1.45 for S.", "The remaining notes are on the crystal's structure and ground state.", "Another structure of this formula, a measured one (COD 2107064) in space group Pnma, whose strongest bonds, judged by their lengths, form layers, lies 30 meV per atom below the crystal.", "In r²SCAN+rVV10, a gap as narrow as this crystal's is often half the real one, or less."]}, "run_times": {"this_property": ["r²SCAN+rVV10 finite-difference Γ-point phonons with their ground state (4 atoms, 420 k-points): 29 s on 16 vCPUs (Intel Xeon).", "r²SCAN DFPT permittivity and Born charges with their ground state (4 atoms, 420 k-points, further k-points of its own for the field's response): 26 s on 16 vCPUs (AMD EPYC).", "Together these used 15 vCPU-minutes."]}}